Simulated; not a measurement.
{"formula": "RbClO3", "space_group": "R3m", "property": "the optical frequencies, with the atoms that move in each", "method": {"name": "lattice dynamics at Γ, starting from the crystal as relaxed in r²SCAN+D3", "program": "our DFT code", "run_in": "r²SCAN+D3", "as_run": ["Our DFT code calculated the vibrations at Γ by perturbation theory in r²SCAN+D3, for the relaxed crystal."], "in_general": "The harmonic frequencies at the zone centre of the primitive cell are calculated in the ground state's own method and magnetic order, for a metal or an insulator. They leave out the longitudinal shift, anharmonicity and the rest of the zone, so they can't show that a crystal is stable. Against 15 or more crystals' measurements, r²SCAN's and HSE06's highest frequency was typically 2 or 3% off, more if soft. Our DFT code gives the force constants, or VASP the forces on displaced atoms, from which our own scripts take them. The scripts impose the crystal's symmetry and the acoustic sum rule, and find the modes."}, "notes": ["Our DFT code calculated the vibrations at Γ by perturbation theory in r²SCAN+D3, for the relaxed crystal."], "structure": {"cell": {"a": 6.041, "c": 7.986}, "sites": [["Rb", "3a", 0, 0, 0], ["Cl", "3a", 0, 0, 0.4653], ["O", "9b", 0.1321, 0.8679, 0.3937]], "relaxed_in": "r²SCAN+D3", "starting_structure": "a measured one from the Crystallography Open Database"}, "values": {"lowest_optical_vibration_at_Γ_in_cm⁻¹": 86, "highest_vibration_at_Γ_without_the_longitudinal_shift_in_cm⁻¹": 946}, "notes_on_the_results": {"notes": ["Optical vibrations at Γ in cm⁻¹, each with the element that has the largest share of its kinetic energy: 86 (49% Rb), 108 (×2, 49% Rb), 138 (100% O), 155 (×2, 95% O), 481 (×2, 87% O), 610 (69% O), 939 (73% O), 946 (×2, 62% O). In a polar crystal these are the transverse frequencies.", "Each element's frequency in cm⁻¹, if one of its atoms moved in every primitive cell, all in step, with the other atoms held, as a root mean square over sites and directions: Rb 72, Cl 608 and O 525. The root mean square of all the frequencies at Γ, with the three acoustic ones as zero, is 490 cm⁻¹."]}, "run_times": {"this_calculation": ["Our DFT code, r²SCAN+D3 DFPT Γ-point phonons with their ground state (5 atoms, 108 k-points): 12 s on 4 vCPUs (AMD EPYC)."]}}